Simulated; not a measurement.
{"formula": "VFeZn2", "space_group": "I4/mmm", "property": "plasma frequency and Fermi velocity", "method": {"name": "r²SCAN", "program": "The DFT code and BoltzTraP2 26.3.1", "known_error": "In our tests on 28 metals, its plasma frequencies missed the measured ones by 13% in the median and were mostly too high, most of all in the magnets Fe and FeSn, at 1.7 and 2.6 times the measured."}, "notes": ["BoltzTraP2 interpolated the bands from 525 irreducible k-points. The sums over the Fermi surface are at 300 K, without spin–orbit coupling. The plasma frequency is Drude's, unscreened. All electrons are taken to have one mean free path λ, which isn't calculated. Correlations that make electrons heavier are left out.", "These are the figures of the magnetic order that is given, and can change much with that order.", "The remaining notes are on the crystal's structure and ground state.", "r²SCAN puts the magnetic metals Cr, Fe and Co too low in energy beside many of their compounds, so one that has been made can seem unstable, most of all where that element is among its competing phases.", "r²SCAN can give a metal moments that are too large, or that the real one lacks, and can choose the wrong order."], "caution": "The crystal's structure or ground state is in some doubt; see the notes after the results.", "structure": {"cell": {"a": 4.209, "c": 11.899}, "sites": [["V", "4e", 0, 0, 0.138], ["Fe", "4d", 0, 0.5, 0.25], ["Zn", "4c", 0, 0.5, 0], ["Zn", "4e", 0, 0, 0.3704]], "relaxed_in": "r²SCAN", "starting_structure": "a calculated one from the Alexandria database"}, "values": {"plasma_frequency_eV": 3.61, "rms_fermi_velocity_1e5_m_per_s": 3.66, "resistivity_times_mean_free_path_1e-16_ohm_m2": 15.8, "lowest_plasma_frequency_eV": 3.05, "highest_plasma_frequency_eV": 3.86, "resistivity_times_mean_free_path_along_best_axis_1e-16_ohm_m2": 14.1, "resistivity_times_mean_free_path_along_worst_axis_1e-16_ohm_m2": 20.5, "spin_polarisation_of_current_percent": 13}, "ground_state": {"method": "r²SCAN", "program": "dft", "energy_above_hull_meV_per_atom": 47, "magnetic_order": "ferrimagnetic"}, "notes_on_the_results": {"notes": ["The plasma frequency is 3.86 eV in the ab plane and 3.05 along c, with a root mean square of 3.61.", "The resistivity times λ is 14.1 × 10⁻¹⁶ Ω m² in the ab plane and 20.5 along c, with a harmonic mean of 15.8.", "The mean plasma frequency is 2.72 eV for the majority spin and 2.38 eV for the minority spin, which add in squares. In these sums the two spins have 0.25 and 0.24 states per eV and atom, with root-mean-square velocities of 3.84 and 3.45 × 10⁵ m/s. With one relaxation time, the current's spin polarisation is 13%, in favour of the majority spin.", "The remaining notes are on the crystal's structure and ground state.", "The crystal's relaxation moved far from the starting structure."]}, "run_times": {"this_property": ["r²SCAN single point with band energies, 5 runs (8 atoms, 864 k-points, spin-polarised): from 11 s (bands at 87 k-points) to 24 s (bands at 525 k-points) on 16 vCPUs (AMD EPYC), summing to 83 s.", "BoltzTraP2, band interpolation and Boltzmann transport, 3 runs (8 atoms, 10 bands): from 5 s (87 irreducible k-points) to 8 s (525 irreducible k-points) on 4 vCPUs (AMD EPYC), summing to 19 s.", "Together these used 23 vCPU-minutes."]}}